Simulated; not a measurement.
{"defect": "a vacancy of O", "place": "5.5 Å into the amorphous SiO₂ from interface 2, monolayer MoS₂ over amorphous SiO₂", "stack": "amorphous SiO₂ on monolayer MoS₂", "series": ["the O vacancy in a stack of amorphous SiO₂ on monolayer MoS₂, by its depth at interface 2, monolayer MoS₂ over amorphous SiO₂"], "model": "The clean cell has 183 atoms and is 12.7 × 11.0 Å in the plane. It repeats 6 Å of monolayer MoS₂ and 16 Å of amorphous SiO₂, with no vacuum. The periodic stack alternates unstrained monolayer MoS₂ with amorphous SiO₂, whose outermost O atoms are 14 Å apart, across van der Waals gaps. The oxide's faces have 2.9 hydroxyl groups per nm². The oxide was melted and quenched alone, between flat walls, on the learned potential NEP89, and then annealed on the learned potential PET-MAD, while a restraint kept the film from polarising along the normal. This one was chosen from 8 that r²SCAN+rVV10 relaxed, by their energies, gaps, built-in fields and odd coordinations. r²SCAN+rVV10 aged it by keeping whichever of 84 local disturbances lowered it, and relaxed its atoms and its period. It is one model of many possible local structures.", "method": "Plane-wave PAW DFT in our DFT code, with waves that fade out about a cutoff of 510 eV and end at 561, the one k-point (¼, ¼, ¼) and 0.01 eV of Gaussian smearing. The meta-GGA r²SCAN and the screened hybrid HSE06 each relaxed all the atoms, at a fixed lattice. In this stack r²SCAN has rVV10 and HSE06 has D3(BJ), and the others have no dispersion. In the model that corrects for periodic images, the sheet has its bulk crystal's permittivities over one layer's spacing, and a further 0.6 Å of vacuum, with smoothed edges, parts it from the insulator on each side. That width was fitted to the far atoms' potentials in 58 charged states of such stacks with glasses, and in five with h-BN. The learned potential PET-MAD, which knows no charge, relaxed 48 starts near this site and proposed 14 forms. Rough neutral single points, and then the relaxed states' orbitals, suggested which charges could be stable with the Fermi level between about -1.6 and 3.7 eV on HSE06's scale below. No charge past ±4 was tried, nor past ±2 in a cell that differs from the clean one only by an O atom or an added H. r²SCAN relaxed the likeliest forms, and some that were built by rule, with the charge +2, +1 or 0. In each charge that it held, it also relaxed any new form among the lowest two that another learned potential found from those forms and 32 or more distortions. That search had two rounds, whose starts and forms are counted together, repeats included. The second had more and other distortions, and handed up to twice as many forms to r²SCAN. HSE06 relaxed the lowest of them and further starts, with the charge +2, +1 or 0. Each charge's lowest state was then solved again, in every functional, with a free spin and a search for lower electronic states. A charge counts only if it stays at the defect. Its periodic images are removed by this study's own solution of Komsa and Pasquarello's model, with a Gaussian charge and a fitted dipole between layers of calculated permittivity, lined up at the far atoms. As a check, HSE06 relaxed each state again in a cell of twice the area, without that search. A layer's band edges are calculated apart, in the same functional on a k-mesh, and lined up by the potential at its inner atoms. They are the bulk material's, and lack a thin layer's confinement, though a monolayer's are those of the lone sheet. A crystal's have r²SCAN's shift from spin–orbit coupling, which nothing else has, and a glass's lie in the tails of its bands. No energy has vibrations or temperature.", "known_errors": "Against 10 measured levels of dangling bonds at Si and SiC under SiO₂, HSE06 was 0.58 eV off on average (28% of the gap). That failed our check, as it did no better between like cases than predicting no change. On Si its +1/0 levels were on average 0.31 eV too low (28%), and its 0/−1 levels 0.13 eV too high (12%). On SiC those of a C adatom over a second-layer C, which may not be the measured centre, were 2.01 eV too high (62%). Against 46 measured levels of main-group defects in bulk crystals, placed in the middle of such stacks' channels, HSE06 gave a value for 43, and was 0.13 eV off on average (7% of the gap). That missed our marks, but beat predicting no change between like cases. Against 24 measured levels of transition metals placed likewise, HSE06 was 0.18 eV off on average (13% of the gap). That passed our check. Against 9 measured levels in insulators, which are less surely assigned, HSE06 gave a value for 7, and was 0.54 eV off on average (8% of the insulator's calculated gap), mostly too low. That missed our marks, but beat predicting no change between like cases. Against 36 measured valence offsets at insulators, HSE06 was 0.73 eV off on average (36% of their size), mostly too low. That missed our marks, but beat predicting no change between like cases. HSE06's isotropic hyperfine couplings were a median of 22% from 9 measured ones. That missed our marks, but beat predicting no change between like cases. This stack's HSE06 barrier for holes from MoS₂ into amorphous SiO₂, as a mean over its interfaces, is 1.17 eV (30%) under one laboratory's measurement. A 4×4 k-mesh moved r²SCAN's formation energies of seven defects by up to 0.03 eV (about 1%) in a stack on Si that is 12 Å wide, and a Si vacancy's by 0.18 eV (about 5%) in one of 11 Å. The search for forms had one round unless the method says two, and it can miss a lower one, above all in a glass. After one round, a harder search put some charge over 0.1 eV lower in r²SCAN in 18 of 70 random defects, by 0.55 eV on average (19% of those formation energies) and up to 1.3. After two, a third round did so in 8 of 50 others, by 0.47 eV on average (23% of those formation energies) and up to 1.0. A state with fewer than two unpaired electrons had our DFT code's light search for lower electronic states, and its standard one lowered none of 180 such states. In 139 defects, VASP's r²SCAN levels on the same structures differed by 0.02 eV on average (0.8% of the first layer's HSE06 gap).", "notes": ["A cell of twice the area moves HSE06's energy of charge +2 by +0.17 eV, so the values aren't converged to better than that.", "The defect may have further levels in its own layer's wider gap, since a charge whose orbital lies in the bands of monolayer MoS₂ can't be kept on it here.", "At a level outside the gap of monolayer MoS₂, one of the two charges would in time give its carrier to those bands. It stays at the defect here, since this thin cell's gap is wider or its own atoms hold it."], "conventions": "Edges, levels and orbitals count from each functional's own valence edge of monolayer MoS₂, where that layer comes nearest to the defect. A formation energy has the Fermi level there, and exchanges atoms with O₂ molecules. Atoms keep their numbers in the clean stack. The near atoms' places count from the defect's centre, with z across the layers. Each is at its periodic image nearest that, so a bond may cross the cell's edge. An IAO charge is an atom's charge in our DFT code's intrinsic atomic orbitals. A distortion leaves out any shift of the whole sheet against the film.", "the_site_in_the_clean_stack_in_HSE06": {"atoms": [{"atom": "O103", "bonds_angstrom": ["Si 1.616", "Si 1.619"], "bond_angles_degrees": [127.4], "iao_charge": -0.93}], "distances_between_its_neighbours_angstrom": [2.9]}, "band_edges_eV": {"HSE06": {"monolayer MoS₂": {"valence": 0.0, "conduction": 2.12}, "amorphous SiO₂": {"valence": -2.75, "conduction": 4.73}}, "HISS": {"monolayer MoS₂": {"valence": 0.0, "conduction": 2.14}, "amorphous SiO₂": {"valence": -3.38, "conduction": 5.17}}, "TASK": {"monolayer MoS₂": {"valence": 0.0, "conduction": 1.76}, "amorphous SiO₂": {"valence": -2.36, "conduction": 6.13}}, "r²SCAN": {"monolayer MoS₂": {"valence": 0.0, "conduction": 1.73}, "amorphous SiO₂": {"valence": -2.11, "conduction": 4.13}}}, "lowest held charges as the Fermi level rises through the gap of monolayer MoS₂": {"HSE06": ["0"], "HISS": ["0"], "TASK": ["0"], "r²SCAN": ["0"]}, "charge_transition_levels": [{"charges": "+2/+1", "eV": {"HSE06": 0.0, "HISS": 0.11, "TASK": -0.21, "r²SCAN": -0.33}, "against monolayer MoS₂": {"in the gap": ["HSE06", "HISS"], "under the valence edge": ["TASK", "r²SCAN"]}, "in_HSE06": {"both_charges_can_be_the_lowest": false, "mass_weighted_distortion_angstrom_root_u": 3.9, "from the edges of monolayer MoS₂, eV": {"over_valence": 0.0, "under_conduction": 2.12}, "from the edges of amorphous SiO₂, eV": {"over_valence": 2.74, "under_conduction": 4.73}, "at the fixed atoms of charge +2": {"vertical_level_eV": 1.89, "relaxation_energy_eV": 1.9}, "eV in a cell of twice the area": -0.09}}, {"charges": "+2/0", "eV": {"HSE06": -0.89, "HISS": -0.77, "TASK": -0.97, "r²SCAN": -1.1}, "against monolayer MoS₂": {"under the valence edge": ["HSE06", "HISS", "TASK", "r²SCAN"]}, "in_HSE06": {"both_charges_can_be_the_lowest": true, "mass_weighted_distortion_angstrom_root_u": 9.3, "note": "The two charges differ in their bonds, so the distortion and any relaxation energy include that rebonding, which may have a barrier.", "from the edges of monolayer MoS₂, eV": {"over_valence": -0.89, "under_conduction": 3.01}, "from the edges of amorphous SiO₂, eV": {"over_valence": 1.85, "under_conduction": 5.62}, "eV in a cell of twice the area": -0.98}}, {"charges": "+1/0", "eV": {"HSE06": -1.78, "HISS": -1.65, "TASK": -1.74, "r²SCAN": -1.88}, "against monolayer MoS₂": {"under the valence edge": ["HSE06", "HISS", "TASK", "r²SCAN"]}, "in_HSE06": {"both_charges_can_be_the_lowest": false, "mass_weighted_distortion_angstrom_root_u": 9.2, "note": "The two charges differ in their bonds, so the distortion and any relaxation energy include that rebonding, which may have a barrier.", "from the edges of monolayer MoS₂, eV": {"over_valence": -1.78, "under_conduction": 3.9}, "from the edges of amorphous SiO₂, eV": {"over_valence": 0.97, "under_conduction": 6.51}, "eV in a cell of twice the area": -1.87}}], "U = E(q+1) + E(q−1) − 2E(q), in eV, by q": {"+1": {"HSE06": -1.78, "HISS": -1.76, "TASK": -1.53, "r²SCAN": -1.56}}, "charge_states": [{"charge": "+2", "formation_energy_eV": {"HSE06": 7.03, "HISS": 7.03, "r²SCAN": 7.59}, "in_HSE06": {"net_spin_moment_mu_B": 0, "atoms": [{"atom": "Si52", "bonds_angstrom": {"O111": 1.548, "O154": 1.553, "O99": 1.569}, "bond_angles_degrees": [116.2, 120.9, 122.2], "iao_charge": 1.9, "iao_charge_in_the_clean_stack": 1.84}, {"atom": "Si65", "bonds_angstrom": {"O96": 1.552, "O104": 1.556, "O175": 1.566}, "bond_angles_degrees": [113.3, 121.5, 124.8], "iao_charge": 1.93, "iao_charge_in_the_clean_stack": 1.84}], "distances_across_the_defect_angstrom": {"Si52–Si65": 3.87}, "largest_move_of_a_host_atom_angstrom": {"within 5 Å": 0.58, "beyond": 1.46}, "localised_orbitals": [{"eV": 1.25, "spin": "both", "filling": 0.0, "share_on_the_near_atoms": 0.9, "largest_shares": {"Si65": 0.23, "Si52": 0.21, "O175": 0.08, "O96": 0.07}}, {"eV": 1.83, "spin": "both", "filling": 0.0, "share_on_the_near_atoms": 0.6, "largest_shares": {"Si52": 0.18, "Si65": 0.16, "O96": 0.04, "O111": 0.04}}, {"eV": 2.1, "spin": "both", "filling": 0.0, "share_on_the_near_atoms": 0.88, "largest_shares": {"Si65": 0.25, "Si52": 0.23, "O175": 0.07, "O96": 0.07}}], "included_correction_for_periodic_images_eV": 0.91, "near_atoms_angstrom": {"Si65": [0.25, 0.99, 1.78], "O96": [-0.93, 0.01, 2.03], "Si52": [1.56, -1.07, -1.23], "O175": [1.75, 0.56, 1.62], "O154": [1.79, 0.36, -1.8], "O107": [-1.75, 1.94, -0.3], "O99": [2.25, -1.38, 0.14], "O111": [0.53, -2.04, -1.84], "O104": [0.01, 2.5, 1.49], "Si82": [3.08, -0.31, 1.14], "Si88": [-0.9, 3.18, 0.28], "O173": [-1.35, -0.57, -2.98], "O153": [-1.18, -3.24, 0.71], "Si68": [-0.9, -2.09, -2.74], "Si70": [-2.37, -0.51, 2.82], "O160": [0.12, 3.71, -0.83], "O113": [-2.0, -2.76, -1.76]}}, "change of HSE06's formation energy in a cell of twice the area, eV": 0.17}, {"charge": "+1", "formation_energy_eV": {"HSE06": 7.03, "HISS": 7.14, "r²SCAN": 7.27}, "in_HSE06": {"net_spin_moment_mu_B": 1, "atoms": [{"atom": "Si52", "bonds_angstrom": {"O111": 1.621, "O154": 1.644, "O99": 1.647}, "bond_angles_degrees": [105.4, 108.1, 108.8], "iao_charge": 1.39, "iao_charge_in_the_clean_stack": 1.84}, {"atom": "Si65", "bonds_angstrom": {"O175": 1.556, "O96": 1.558, "O104": 1.559}, "bond_angles_degrees": [113.4, 119.5, 127.0], "iao_charge": 1.93, "iao_charge_in_the_clean_stack": 1.84}], "distances_across_the_defect_angstrom": {"Si52–Si65": 4.13}, "largest_move_of_a_host_atom_angstrom": {"within 5 Å": 1.06, "beyond": 1.49}, "hirshfeld_spins": {"Si52": 0.67}, "hyperfine_couplings_MHz": [{"atom": "Si52", "isotope": "Si-29", "isotropic": -1186.5, "principal_values": [-1305.3, -1127.2, -1126.9]}, {"atom": "O111", "isotope": "O-17", "isotropic": -76.8, "principal_values": [-98.3, -66.5, -65.4]}, {"atom": "O99", "isotope": "O-17", "isotropic": -72.6, "principal_values": [-92.8, -62.9, -62.1]}, {"atom": "O154", "isotope": "O-17", "isotropic": -42.2, "principal_values": [-68.3, -29.6, -28.6]}], "localised_orbitals": [{"eV": -0.62, "spin": "up", "filling": 1.0, "share_on_the_near_atoms": 0.92, "largest_shares": {"Si52": 0.62, "O154": 0.1}}], "included_correction_for_periodic_images_eV": 0.18, "near_atoms_angstrom": {"Si65": [0.28, 0.91, 1.64], "O96": [-0.91, -0.06, 1.92], "O175": [1.79, 0.56, 1.64], "O154": [1.78, 0.34, -1.75], "O111": [0.46, -1.95, -1.7], "O107": [-1.83, 1.93, -0.34], "O99": [2.29, -1.4, 0.14], "Si52": [1.91, -1.27, -1.46], "O104": [-0.01, 2.42, 1.38], "Si82": [3.08, -0.35, 1.08], "Si88": [-0.94, 3.15, 0.23], "O173": [-1.41, -0.53, -2.98], "Si68": [-0.87, -2.02, -2.64], "O153": [-1.18, -3.28, 0.71], "Si70": [-2.31, -0.55, 2.75], "O160": [0.05, 3.71, -0.89], "O113": [-2.03, -2.73, -1.74]}}, "change of HSE06's formation energy in a cell of twice the area, eV": 0.09}, {"charge": "0", "formation_energy_eV": {"HSE06": 5.25, "HISS": 5.48, "r²SCAN": 5.39}, "in_HSE06": {"net_spin_moment_mu_B": 0, "atoms": [{"atom": "Si52", "bonds_angstrom": {"O154": 1.62, "O111": 1.623, "O99": 1.653, "Si65": 2.341}, "bond_angles_degrees": [93.0, 105.6, 108.1, 108.7, 110.5, 128.9], "iao_charge": 1.38, "iao_charge_in_the_clean_stack": 1.84}, {"atom": "Si65", "bonds_angstrom": {"O96": 1.623, "O104": 1.63, "O175": 1.668, "Si52": 2.341}, "bond_angles_degrees": [90.5, 100.9, 107.4, 115.8, 119.3, 121.8], "iao_charge": 1.39, "iao_charge_in_the_clean_stack": 1.84}], "distances_across_the_defect_angstrom": {"Si52–Si65": 2.34}, "new_bonds_angstrom": {"Si52–Si65": 2.34}, "largest_move_of_a_host_atom_angstrom": {"within 5 Å": 0.45, "beyond": 0.29}, "localised_orbitals": [{"eV": -1.61, "spin": "both", "filling": 1.0, "share_on_the_near_atoms": 0.9, "largest_shares": {"Si52": 0.23, "Si65": 0.23, "O99": 0.09, "O175": 0.08}}], "included_correction_for_periodic_images_eV": 0.0, "near_atoms_angstrom": {"Si65": [0.3, 0.59, 1.17], "Si52": [1.06, -0.58, -0.71], "O96": [-0.91, -0.12, 2.0], "O111": [0.29, -1.69, -1.6], "O154": [1.69, 0.54, -1.69], "O104": [-0.02, 2.19, 1.12], "O99": [2.31, -1.28, 0.13], "O175": [1.84, 0.59, 1.81], "O107": [-1.99, 1.89, -0.48], "Si88": [-1.0, 3.0, 0.14], "Si82": [3.06, -0.31, 1.22], "Si68": [-0.98, -1.92, -2.58], "O173": [-1.61, -0.48, -2.98], "O153": [-1.23, -3.27, 0.7], "Si70": [-2.27, -0.6, 2.76], "O160": [-0.12, 3.67, -1.03], "O113": [-2.13, -2.72, -1.74]}}, "change of HSE06's formation energy in a cell of twice the area, eV": 0.0, "higher_forms_without_the_electronic_search": {"r²SCAN": [{"eV_higher": 2.67, "net_spin_moment_mu_B": 0, "new_bonds_angstrom": {"Si65–O99": 1.72}}]}}], "to_add_to_HSE06's_formation_energies_eV": {"with O from amorphous SiO₂ that is in equilibrium with the element Si": -4.3}, "agreement_of_the_functionals": {"formation_energies_of_one_sign": "3 of 3"}, "run_times": ["r²SCAN relaxation in our DFT code, 9 runs (182 to 183 atoms): 63 to 466 s each on 16 vCPUs (AMD EPYC).", "search of the defect's forms with the learned potential PET-MAD, 2 runs (182 atoms): 222 to 284 s each on 16 vCPUs (AMD EPYC).", "r²SCAN single point with a search for lower states in our DFT code, 4 runs (182 to 183 atoms): 199 to 471 s each on 16 vCPUs (AMD EPYC, Intel Xeon).", "r²SCAN rough single points on the proposed forms in our DFT code, 3 runs (182 atoms): 64 to 105 s each on 16 vCPUs (AMD EPYC, Intel Xeon).", "relaxations with a learned potential, and not DFT, 6 runs (182 atoms): 5 to 8 s each on one shared H100.", "r²SCAN relaxation in our DFT code, 4 runs (182 to 183 atoms): 13 to 26 s each on one H100.", "HSE06 relaxation in our DFT code (183 atoms): 453 s on 16 vCPUs (AMD EPYC).", "HSE06 single point with a search for lower states in our DFT code (183 atoms): 909 s on 16 vCPUs (AMD EPYC).", "HSE06 relaxation in our DFT code, 6 runs (182 to 365 atoms): 16 to 79 s each on one H100.", "HSE06 single point with a search for lower states in our DFT code, 4 runs (182 atoms): 31 to 174 s each on one H100.", "HISS single point with a search for lower states in our DFT code, 3 runs (182 atoms): 49 to 57 s each on one H100.", "HISS single point with a search for lower states in our DFT code (183 atoms): 1,029 s on 16 vCPUs (AMD EPYC).", "TASK single point with a search for lower states in our DFT code, 3 runs (182 atoms): 13 to 18 s each on one H100.", "TASK single point with a search for lower states in our DFT code (183 atoms): 193 s on 16 vCPUs (AMD EPYC).", "HSE06 relaxation in our DFT code (366 atoms): 61 s on one H200."]}